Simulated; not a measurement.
{"formula": "Hf6Ir7Al16", "space_group": "Fm-3m", "property": "relaxed structure and formation energy", "method": {"name": "r²SCAN", "program": "dft", "known_error": "On alloys and other crystals with few anions or none in our tests, it missed measured formation enthalpies by 0.05 eV per atom and volumes by 1.5% on average. Its competing phases and elements may have used any of our builds. Put on one zero, their energies agreed within 0.13 meV per atom in nine of ten, but about one magnetic run in fifty ended in another state."}, "notes": ["A learned potential took the relaxation's first steps, and DFT finished it. No distortion of lower symmetry was looked for, except any that an order of spins or orbitals brings, so the crystal may be unstable against one.", "The values with spin–orbit coupling rest on a further run, with no atom moved. All the others leave it out.", "The hull is built from a list of measured and predicted phases of these elements, in the same method. Most of those were relaxed by a learned potential and then loosely by DFT, which in a few left the potential's cell as it was.", "In our tests the cohesive energies of 22 transition metals missed by 0.4 eV per atom on average, and a compound carries its elements' errors in proportion.", "The states at the Fermi level are averaged over about 0.1 eV.", "A label such as Ir1 counts that element's sites, in the structure's order.", "The formation energy is relative to hcp Hf, fcc Ir and fcc Al.", "Our list of phases has no other structure of this formula, so none was compared.", "The relaxed crystal is itself among the listed phases, one from the Materials Project."], "values": {"formation_energy_eV_per_atom": -0.899, "energy_above_hull_meV_per_atom": 0, "cohesive_energy_eV_per_atom": 5.92, "band_gap_eV": 0.0, "states_at_fermi_level_per_eV_per_atom": 0.52, "unenhanced_sommerfeld_coefficient_mJ_per_K2_per_mol_of_atoms": 1.22, "density_g_per_cm3": 10.33, "volume_Å3_per_atom": 15.79, "magnetic_order": "none", "formation_energy_with_spin_orbit_eV_per_atom": -0.898, "band_gap_with_spin_orbit_eV": 0.0, "states_at_fermi_level_with_spin_orbit_per_eV_per_atom": 0.51, "dimensions_of_bonding": 3, "is_polar": false, "nearest_neighbours_Å": {"Ir–Al": 2.5, "Hf–Al": 2.83}, "neighbours": {"Hf": "8 Al (4 at 2.83 and 4 at 3.15 Å), 4 Ir at 3.16 Å and 4 Hf at 3.22 Å", "Ir1": "8 Al at 2.54 Å [cube]", "Ir2": "8 Al (4 at 2.50 and 4 at 2.69 Å) and 4 Hf at 3.16 Å [icosahedron]", "Al1": "4 Ir (1 at 2.54 and 3 at 2.69 Å), 6 Al (3 at 2.77 and 3 at 2.93 Å) and 3 Hf at 3.15 Å", "Al2": "3 Ir at 2.50 Å, 6 Al (3 at 2.77 and 3 at 3.03 Å) and 3 Hf at 2.83 Å [icosahedron]"}, "lowest_mixture_of_other_formulas": [{"formula": "Hf3Ir4Al8", "space_group": "Fm-3m", "share_of_atoms": 0.85, "formation_energy_eV_per_atom": -0.942, "structure_is_from": "Alexandria"}, {"formula": "HfAl2", "space_group": "P6_3/mmc", "share_of_atoms": 0.081, "formation_energy_eV_per_atom": -0.512, "structure_is_from": "the Materials Project"}, {"formula": "Hf2Ir3Al9", "space_group": "Cmcm", "share_of_atoms": 0.069, "formation_energy_eV_per_atom": -0.829, "structure_is_by_analogy": true}], "energy_above_that_mixture_meV_per_atom": 0}, "structure": {"cell": {"a": 12.236}, "sites": [["Hf", "24e", 0.3141, 0, 0], ["Ir", "4a", 0, 0, 0], ["Ir", "24d", 0, 0.25, 0.25], ["Al", "32f", 0.1198, 0.1198, 0.1198], ["Al", "32f", 0.3376, 0.3376, 0.3376]], "relaxed_in": "r²SCAN", "before_relaxation": {"source": "a calculated one from the Materials Project", "space_group": "Fm-3m", "cell": {"a": 12.231}, "sites": [["Hf", "24e", 0.3144, 0, 0], ["Ir", "4a", 0, 0, 0], ["Ir", "24d", 0, 0.25, 0.25], ["Al", "32f", 0.1198, 0.1198, 0.1198], ["Al", "32f", 0.3377, 0.3377, 0.3377]]}}, "notes_on_the_results": {"notes": ["No lower state came from starting with parallel or opposed spins. The first, coarse run had moments, which died in the relaxation."]}, "run_times": {"relaxation_and_ground_state": ["The learned potential PET-MAD, first guess at the structure, which DFT may not use (29 atoms): 16 s on 4 vCPUs (AMD EPYC).", "r²SCAN single point, 5 runs (29 atoms): from 21 s (4×4×4 k-mesh, light settings) to 63 s (4×4×4 k-mesh, spin-polarised, light settings) on 4 vCPUs (Intel Xeon), summing to 3.5 min.", "r²SCAN single point, 6 runs: from 13 s (29 atoms, 6×6×6 k-mesh) to 87 s (58 atoms, 32 k-points, spin-polarised, light settings) on 16 vCPUs (Intel Xeon), summing to 4.4 min.", "r²SCAN relaxation, 2 runs (29 atoms, 5×5×5 k-mesh, spin-polarised, 5 steps): 28 to 69 s each on 16 vCPUs (Intel Xeon).", "r²SCAN single point with band energies (29 atoms, 5×5×5 k-mesh, bands at 29 k-points): 19 s on 16 vCPUs (Intel Xeon).", "r²SCAN single point with density of states (29 atoms, 4×4×4 k-mesh, 8×8×8 k-mesh for the density of states): 22 s on 16 vCPUs (Intel Xeon).", "r²SCAN+SOC single point with density of states (29 atoms, 4×4×4 k-mesh, 8×8×8 k-mesh for the density of states): 69 s on 16 vCPUs (Intel Xeon).", "Together these used 2.3 vCPU-hours."]}}